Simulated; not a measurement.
{"formula": "CaSi2", "space_group": "R-3m", "property": "vacancy", "of": {"defect": "Si vacancy", "charge": 0}, "method": {"name": "r²SCAN supercell, relaxed in a fixed cell", "program": "dft", "known_error": "In 25 pure metals the vacancy's energy was 0.3 eV from the measured one on average and up to 1.1 eV off; no alloy or metallic compound was checked, and of magnetic compounds only two oxides, whose O vacancies were 0.3 and 0.9 eV too high."}, "notes": ["It is in a supercell of 48 atoms that repeats every 10.3 Å.", "Its cell was run without spin, so no moment was looked for.", "In the compound the chemical potential of Si is at most its element's, and wherever it is lower, the vacancy costs less by as much."], "structure": {"cell": {"a": 3.837, "c": 15.823}, "sites": [["Ca", "3a", 0, 0, 0], ["Si", "6c", 0, 0, 0.197]], "relaxed_in": "r²SCAN", "starting_structure": "a calculated one from the Materials Project"}, "values": {"formation_energy_with_its_atom_put_in_its_element_eV": 2.64, "the_same_with_no_atom_moved_eV": 2.75, "element_as": "Si (space group Fd-3m)", "change_of_net_moment_muB": null}, "ground_state": {"method": "r²SCAN", "program": "dft", "energy_above_hull_meV_per_atom": 0, "magnetic_order": "none"}, "notes_on_the_results": {"notes": ["Relaxing moves the nearest atoms: 3 Si by 0.01 Å outwards.", "A learned potential (PET-OMat) gave DFT its first guess, and found no other low minimum by pushing the atoms around this vacancy."]}, "run_times": {"this_property": ["The learned potential PET-OMat, relaxations of a supercell with a vacancy (47 atoms, 1 defect position): 25 s on 16 vCPUs (AMD EPYC).", "r²SCAN relaxation in a fixed cell (47 atoms, 3×3×3 k-mesh, 4 steps): 45 s on 16 vCPUs (Intel Xeon).", "r²SCAN single point (3 atoms, 2,800 k-points): 15 s on 16 vCPUs (AMD EPYC).", "r²SCAN single point (3 atoms, 432 k-points): 3 s on 4 vCPUs (Intel Xeon 6975P-C).", "r²SCAN single point, 2 runs (47 atoms): 31 s (3×3×3 k-mesh) and 91 s (175 k-points) on 4 vCPUs.", "r²SCAN relaxation in a fixed cell (48 atoms, 3×3×3 k-mesh, 4 steps): 17 s on 16 vCPUs (AMD EPYC).", "Together these used 36 vCPU-minutes.", "Its runs, timed or not, include those on the perfect crystal, but not any shared ones behind its element's energy."]}}